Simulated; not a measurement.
{"formula": "Ti2VS6", "space_group": "P-1", "property": "orbital make-up of the electronic states", "method": {"name": "r²SCAN+rVV10, with Löwdin's projections of the states", "program": "our DFT code", "known_error": "In our tests on 61 crystals, our DFT code and VASP agreed within 0.05 eV on a centre and 1 point on a share nine times in ten, but another choice of orbitals often changes a share by 10 to 60% of itself, and typically moves a centre by 0.1 eV, or by 0.3 for an early metal's d and 0.7 for a metal's p."}, "notes": ["Our DFT code projects the states on free atoms' orbitals, made orthogonal by Löwdin's method, and our own script averages over energy, so counts and shares are approximate.", "A shell's centre is the mean energy of the middle 80% of its filled states, over all its element's atoms, and its marks are the means around their 10% and 90% points. Its count includes its share of the bonds, so a formally empty shell has one too.", "Energies are from the Fermi level, and states are counted down to −17 eV. A shell may have gaps between its marks, so its centre is a mean and needn't be a level. Weight in a distant band can pull a mark far out, and the centre too.", "Densities of states are of both spins, and are converged to about 5%, except beside narrow peaks and in dips. Those at the Fermi level are averaged over about 0.1 eV, so beside a steep edge they take in its tail.", "The rest of the states lies in shells that aren't named, such as most elements' outer s, or in no orbital, as between the atoms. Most metals' empty p shells aren't projected on, so their neighbours' counts and shares take in part of that weight.", "The remaining notes are on the crystal's structure and ground state.", "r²SCAN+rVV10 can give a metal moments that are too large, or that the real one lacks, and can choose the wrong order."], "caution": "The crystal's structure or ground state is in some doubt; see the notes after the results.", "structure": {"cell": {"a": 6.671, "b": 6.741, "c": 8.183, "alpha": 90.27, "beta": 107.27, "gamma": 104.8}, "sites": [["Ti", "2i", 0.1617, 0.4073, 0.1598], ["Ti", "2i", 0.1761, 0.9216, 0.1823], ["V", "2i", 0.4928, 0.7244, 0.4934], ["S", "2i", 0.1061, 0.901, 0.8601], ["S", "2i", 0.1101, 0.4046, 0.862], ["S", "2i", 0.225, 0.4317, 0.478], ["S", "2i", 0.2383, 0.9326, 0.475], ["S", "2i", 0.4442, 0.2364, 0.1981], ["S", "2i", 0.447, 0.7354, 0.2017]], "relaxed_in": "r²SCAN+rVV10", "starting_structure": "a calculated one from the Alexandria database"}, "values": {"filled_shells": {"Ti 3d": {"electrons_per_atom": 2.7, "centre_eV": null, "lower_mark_eV": null, "upper_mark_eV": -1.5}, "V 3d": {"electrons_per_atom": 3.7, "centre_eV": -2.76, "lower_mark_eV": null, "upper_mark_eV": -0.4}, "S 3p": {"electrons_per_atom": 4.5, "centre_eV": -3.08, "lower_mark_eV": -4.9, "upper_mark_eV": -1.3}}, "states_at_the_fermi_level_per_eV_per_atom": 0.12, "mean_states_per_eV_per_atom_in_ranges_from_the_fermi_level": {"−1.5 to 0 eV": 0.39, "−0.3 to 0 eV": 0.19, "0 to 0.3 eV": 0.22, "0 to 1.5 eV": 0.55}, "shares_at_the_fermi_level_percent": {"V 3d": 55, "S 3p": 25, "Ti 3d": 17, "the rest": 3}, "states_at_the_fermi_level_per_eV_per_atom_of_its_element": {"Ti 3d": 0.087, "V 3d": 0.58, "S 3p": 0.043}}, "ground_state": {"method": "r²SCAN+rVV10", "program": "our DFT code", "energy_above_hull_meV_per_atom": 26, "magnetic_order": "ferromagnetic", "kind_of_order_is_decided_in_this_method": false}, "notes_on_the_results": {"notes": ["Part of Ti 3d lies far down, among the s bands, which pull its lower mark down to −8.2 eV, and can pull its centre too, which comes out at −3.24 eV, so neither is given as a value.", "Part of V 3d lies far down, among the s bands, which pull its lower mark down to −6.4 eV, so that isn't given as a value.", "Within 1.5 eV of the Fermi level the density of states, per eV and atom and averaged over about 0.1 eV, is highest (0.84) at the lower end of that range. Within 1.5 eV of the Fermi level it is lowest (0.12) at the Fermi level.", "The remaining notes are on the crystal's structure and ground state.", "The crystal's relaxation began in space group C2/m with 9 atoms in the primitive cell, and didn't keep that symmetry.", "The magnetic order is undecided, since an order that lay near or below parallel spins in rougher runs has no final run on this structure.", "The ground state's bands, in r²SCAN+rVV10, touch or overlap only slightly, and that functional can close a real gap."]}, "run_times": {"this_property": ["Our DFT code, r²SCAN+rVV10 single point with density of states (36 atoms, 100 k-points, 567-point k-mesh for the density of states, spin-polarised): 11 min on 16 vCPUs (AMD EPYC)."]}}